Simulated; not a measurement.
{"formula": "ThH2S", "space_group": "Pmmn", "property": "effective masses", "method": {"name": "r²SCAN without spin–orbit coupling or phonons, as the bare bands' conductivity masses, averaged over each edge's carriers at 300 K", "program": "The DFT code and BoltzTraP2 26.3.1", "known_error": "We have no test on the bands of thorium, whose masses depend strongly on the functional."}, "notes": ["A carrier's mass is the harmonic mean over directions.", "The distance to the next band is the least at one k-point, among the states within 0.1 eV of the edge.", "In reality an actinide's 5f bands are much changed by spin–orbit coupling and by correlation, which are left out, so the figures for any edge that is made of them are only a rough guide.", "Coordinates of k are in the reciprocal axes of the conventional cell.", "The remaining notes are on the crystal's structure and ground state.", "The gap in r²SCAN is typically 20 to 30% too narrow, by our tests."], "structure": {"origin_choice": 2, "cell": {"a": 3.93, "b": 5.547, "c": 5.259}, "sites": [["Th", "2a", 0.25, 0.25, 0.2052], ["H", "4e", 0.25, 0.5487, 0.8989], ["S", "2b", 0.25, 0.75, 0.3951]], "relaxed_in": "r²SCAN", "starting_structure": "a calculated one from the Alexandria database"}, "values": {"electron_mass_mₑ": 1.0, "electron_masses_by_direction_mₑ": {"along b": 0.93, "along c": 0.95, "along a": 1.3}, "electron_density_of_states_mass_mₑ": 1.0, "effective_density_of_conduction_states_at_300_K_per_cm3": 2.7e+19, "conduction_bottom_at": "zone-boundary point k = (0, 0, 0.5)", "distance_to_the_next_conduction_band_eV": 0.2, "hole_mass_mₑ": 0.64, "hole_masses_by_direction_mₑ": {"along c": 0.31, "along b": 0.91, "along a": 2.8}, "hole_density_of_states_mass_mₑ": 1.2, "effective_density_of_valence_states_at_300_K_per_cm3": 3.5e+19, "valence_top_at": "zone-boundary point k = (0, 0, 0.5)", "distance_to_the_next_valence_band_eV": 0.54}, "ground_state": {"method": "r²SCAN", "program": "dft", "energy_above_hull_meV_per_atom": 0, "magnetic_order": "none"}, "run_times": {"this_property": ["r²SCAN single point with band energies, 4 runs (8 atoms, 72 k-points): from 6 s (bands at 35 k-points) to 7 s (bands at 250 k-points) on 4 vCPUs (AMD EPYC), summing to 26 s.", "r²SCAN single point with band energies, 3 runs (8 atoms, 72 k-points): from 6 s to 8 s (both of those: bands at 320 k-points) on 16 vCPUs (AMD EPYC), summing to 21 s.", "BoltzTraP2, band interpolation and Boltzmann transport (8 atoms, 5 bands, 635 irreducible k-points): 42 s on 4 vCPUs (AMD EPYC).", "Together these used 10 vCPU-minutes."]}}